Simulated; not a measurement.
{"formula": "Sr2GaAsSe5", "space_group": "Cmc2_1", "property": "effective masses", "method": {"name": "r²SCAN+rVV10 without spin–orbit coupling or phonons, as the bare bands' conductivity masses, averaged over each edge's carriers at 300 K", "program": "The DFT code and BoltzTraP2 26.3.1", "known_error": "In our tests against HSE06 with spin–orbit coupling, r²SCAN's mean masses were 8% off for the electrons of 12 semiconductors and 13% off for the holes of nine, which were mostly too light."}, "notes": ["A carrier's mass is the harmonic mean over directions.", "The distance to the next band is the least at one k-point, among the states within 0.1 eV of the edge.", "Coordinates of k are in the reciprocal axes of the conventional cell.", "The remaining notes are on the crystal's structure and ground state.", "The gap in r²SCAN+rVV10 is typically 20 to 30% too narrow, by our tests."], "caution": "Some of these results are doubtful; see the notes after them.", "structure": {"cell": {"a": 4.032, "b": 18.259, "c": 12.515}, "sites": [["Sr", "4a", 0, 0.1116, 0], ["Sr", "4a", 0, 0.1283, 0.378], ["Ga", "4a", 0, 0.4358, 0.2418], ["As", "4a", 0, 0.2183, 0.661], ["Se", "4a", 0, 0.0453, 0.6333], ["Se", "4a", 0, 0.2804, 0.0209], ["Se", "4a", 0, 0.3115, 0.3142], ["Se", "4a", 0, 0.3507, 0.6861], ["Se", "4a", 0, 0.4981, 0.905]], "relaxed_in": "r²SCAN+rVV10", "starting_structure": "a calculated one from the Alexandria database"}, "values": {"electron_mass_mₑ": 0.41, "electron_masses_by_direction_mₑ": {"along a": 0.17, "along c": 1.2, "along b": 2.2}, "electron_density_of_states_mass_mₑ": 0.96, "effective_density_of_conduction_states_at_300_K_per_cm3": 2.4e+19, "conduction_bottom_at": "Γ", "distance_to_the_next_conduction_band_eV": 0.0, "hole_mass_mₑ": 0.53, "hole_masses_by_direction_mₑ": {"along a": 0.31, "along c": 0.42, "along b": 14}, "hole_density_of_states_mass_mₑ": 1.5, "effective_density_of_valence_states_at_300_K_per_cm3": 4.4e+19, "valence_top_at": "near k = (0.24, 1, 0)", "distance_to_the_next_valence_band_eV": 0.49}, "ground_state": {"method": "r²SCAN+rVV10", "program": "dft", "energy_above_hull_meV_per_atom": 16, "magnetic_order": "none"}, "notes_on_the_results": {"notes": ["HSE06 puts the conduction bottom near k = (0, 1, 0.33), so the electrons' masses may differ from these."]}, "run_times": {"this_property": ["r²SCAN+rVV10 single point with band energies, 6 runs (18 atoms, 20 k-points): from 15 s (bands at 28 k-points) to 2.7 min (bands at 320 k-points) on 16 vCPUs (AMD EPYC), summing to 8.2 min.", "r²SCAN+rVV10 single point with band energies (18 atoms, 20 k-points, bands at 1 k-point): 16 s on 4 vCPUs (AMD EPYC).", "BoltzTraP2, band interpolation and Boltzmann transport (18 atoms, 4 bands, 660 irreducible k-points): 12 s on 4 vCPUs (AMD EPYC).", "Together these used 2.2 vCPU-hours."]}}